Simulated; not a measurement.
{"formula": "Fe2B2O5", "space_group": "P-1", "property": "relaxed structure and ground state", "method": {"name": "PBE", "program": "dft", "in_general": "The crystal is relaxed with density functional theory in a plane-wave PAW code, using PBE, a GGA functional, with spin. DFT starts from a learned potential's guess (PET-MAD or PET-OMat) where that lies near the starting structure, and from the starting structure too where the guess goes far. A few collinear magnetic orders are tried wherever a moment survives, and the relaxation keeps the starting symmetry unless such an order lowers it. All this is at 0 K, for perfectly ordered crystals, without zero-point energy, spin–orbit coupling, a Hubbard U or long-range dispersion forces."}, "structure": {"cell": {"a": 3.141, "b": 6.542, "c": 8.948, "alpha": 103.12, "beta": 88.62, "gamma": 94.13}, "sites": [["Fe", "2i", 0.1987, 0.3645, 0.1154], ["Fe", "2i", 0.2101, 0.7827, 0.6729], ["B", "2i", 0.3245, 0.3097, 0.6334], ["B", "2i", 0.3518, 0.8683, 0.1673], ["O", "2i", 0.2684, 0.0729, 0.1679], ["O", "2i", 0.2546, 0.2735, 0.4813], ["O", "2i", 0.2927, 0.504, 0.7334], ["O", "2i", 0.2662, 0.6943, 0.0526], ["O", "2i", 0.4452, 0.1432, 0.6955]], "relaxed_in": "PBE", "starting_structure": "a calculated one from the Materials Project", "before_relaxation": {"space_group": "P-1", "cell": {"a": 3.212, "b": 6.18, "c": 9.302, "alpha": 104.31, "beta": 90.26, "gamma": 91.57}, "sites": [["Fe", "2i", 0.241, 0.363, 0.1009], ["Fe", "2i", 0.2489, 0.7955, 0.6412], ["B", "2i", 0.3022, 0.3229, 0.6447], ["B", "2i", 0.3427, 0.8731, 0.1682], ["O", "2i", 0.2337, 0.0867, 0.178], ["O", "2i", 0.2376, 0.2768, 0.4969], ["O", "2i", 0.2536, 0.527, 0.7396], ["O", "2i", 0.2562, 0.6892, 0.0566], ["O", "2i", 0.4327, 0.1441, 0.703]]}}, "values": {"volume_Å3_per_atom": 9.92, "density_g_per_cm3": 3.97, "formation_energy_eV_per_atom": -1.693, "band_gap_eV": 0.25, "least_direct_gap_eV": 0.42, "magnetic_order": "antiferromagnetic", "net_spin_moment_μB_per_formula_unit": 0.0, "largest_atomic_spin_moment_μB": 3.36}, "notes_on_the_results": {"notes": ["Relaxed Fe₂B₂O₅: space group P-1, 18 atoms in the primitive cell, 9.92 Å³ per atom, 3.97 g/cm³", "Neighbours: Fe1 and Fe2 have 6 O at 1.99 to 2.39 Å and 1 Fe at 2.59 Å [FeO₆ octahedron, uneven bonds, angles 60 to 107°]. B1 and B2 have 3 O at 1.35 to 1.42 Å. O1, O3 and O4 have 1 B at 1.36 to 1.39 Å and 3 Fe at 2.05 to 2.34 Å. O2 has 1 B at 1.35 Å and 2 Fe at 1.99 and 2.15 Å. O5 has 2 B at 1.41 and 1.42 Å (134° apart) and 1 Fe at 2.39 Å.", "Formation energy: −1.693 eV per atom, from ferromagnetic bcc Fe (space group Im-3m), α-rhombohedral B (space group R-3m) and O₂ molecules.", "Magnetism: antiferromagnetic, with no net moment. Spins are parallel out to 3.46 Å, and opposed in all of the Fe2–Fe2 pairs at 4.39 Å and in all at 4.70 Å. The spins form alternating (011) layers, 4.7 Å apart. The moments within atomic spheres, whose radii are about 0.4 of each atom's shortest bond and so grow with it, are Fe1 ±3.36, Fe2 ±3.33, O1 ±0.11, O2 ±0.08, O3 ±0.11, O4 ±0.08 μB.", "This is the lowest state found from 35 collinear starts. On the structure relaxed from parallel spins, rougher runs with fewer k-points give the states these energies in meV per Fe, by the share of pairs that are opposed: this order (none of Fe1–Fe2 at 2.59 Å, none of Fe1–Fe1 at 3.33 Å, all of Fe2–Fe2 at 4.39 Å and all of Fe1–Fe2 at 4.83 Å), −11.0; none of Fe1–Fe2 at 2.59 Å, all of Fe1–Fe1 at 3.33 Å, all of Fe2–Fe2 at 4.39 Å and none of Fe1–Fe2 at 4.83 Å, −8.4; none of Fe1–Fe2 at 2.59 Å, all of Fe1–Fe1 at 3.33 Å, all of Fe2–Fe2 at 4.39 Å and all of Fe1–Fe2 at 4.83 Å, −7.1; parallel, 0; all of Fe1–Fe2 at 2.59 Å, none of Fe1–Fe1 at 3.33 Å, none of Fe2–Fe2 at 4.39 Å and all of Fe1–Fe2 at 4.83 Å, +289. With the full k-points, and relaxed only where that promised a gain, this state lies 11.0 meV per Fe below parallel spins. Relaxing this order promised next to no gain, so its structure is the one to which the parallel start relaxed. The list leaves out further states, from −6.8 up.", "Band gap (PBE): 0.25 eV, indirect. The least direct gap is 0.42 eV. That is in the zone of the magnetic cell, which is twice as large as the crystal's primitive cell and folds its bands."]}, "run_times": {"this_calculation": ["The learned potential PET-OMat, first guess at the structure, which DFT may not use (18 atoms): 10 s on 4 vCPUs (AMD EPYC).", "PBE single point, 8 runs (18 atoms): from 13 s (80 k-points, light settings) to 43 s (80 k-points, spin-polarised, light settings) on 4 vCPUs (AMD EPYC), summing to 3.5 min.", "PBE single point, 35 runs (spin-polarised): from 5 s (18 atoms, 90 k-points, light settings) to 54 s (36 atoms, 120 k-points) on 16 vCPUs, summing to 5.8 min.", "PBE relaxation, 2 runs (18 atoms, spin-polarised): 9 s (108 k-points, 2 steps) and 42 s (216 k-points, 13 steps) on 16 vCPUs (AMD EPYC).", "PBE single point with band energies, 2 runs (36 atoms, 120 k-points, spin-polarised): 25 s (bands at 37 k-points) and 57 s (bands at 201 k-points) on 16 vCPUs (AMD EPYC).", "Together these used 2.4 vCPU-hours."]}}